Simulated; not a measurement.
{"formula": "Ga3AlN4", "space_group": "Pm", "property": "point defect", "of": {"defect": "Mg on Al's site"}, "method": {"name": "HSE06 supercell at one k-point, with the atoms held where r²SCAN left them after a search in PBEsol, and corrected for its size", "program": "VASP 6.6.1, with our DFT code for the band gap and the permittivities, and pydefect 0.10.1 for the correction", "known_error": "Only two deep acceptors' levels were checked, which were 0.06 and 0.13 eV deeper than measured; it binds localised holes less deeply than our study in r²SCAN, by up to 2 eV in the widest gaps."}, "notes": ["Charges from +1 to −1 were calculated, in a supercell of 64 atoms whose images lie 9.8 Å apart. There, at one mean-value k-point, away from Γ, VASP relaxed eight defect structures with PBEsol, and then, with r²SCAN, the best at each charge that the defect held. A relaxation stops, often at its first step in the second functional, once it is predicted to gain under 4 meV more in the first or 8 meV in the second, and that gain is counted. One that runs out of steps may have up to 50 meV left. The size correction (after Kumagai and Oba) uses a static permittivity of 9.0 to 10.1 by axis.", "Only the nearest neighbours are listed, so longer bonds may be left out.", "The remaining notes are on the crystal's structure and ground state.", "The gap in r²SCAN is typically 20 to 30% too narrow, by our tests."], "caution": "Some of these results are doubtful; see the notes after them.", "values": {"host_band_gap_eV": 3.72, "stable_charges": [0, -1], "further_charges_may_be_stable": true, "transition_levels": [{"charges": "0/-1", "above_valence_band_eV": null, "below_conduction_band_eV": null}]}, "structure": {"cell": {"a": 5.139, "b": 3.163, "c": 5.477, "beta": 90.04}, "sites": [["Ga", "1a", 0, 0, 0], ["Ga", "1a", 0.4994, 0, 0.6653], ["Ga", "1b", 0.0001, 0.5, 0.4964], ["Al", "1b", 0.4987, 0.5, 0.1642], ["N", "1a", 0.3819, 0, 0.0055], ["N", "1a", 0.879, 0, 0.6653], ["N", "1b", 0.3798, 0.5, 0.4909], ["N", "1b", 0.8675, 0.5, 0.1642]], "relaxed_in": "r²SCAN", "starting_structure": "a calculated one from the Materials Project"}, "ground_state": {"method": "r²SCAN", "program": "our DFT code", "energy_above_hull_meV_per_atom": 4, "magnetic_order": "none"}, "notes_on_the_results": {"notes": ["VASP then ran HSE06 on two of the defect's structures and on the perfect cell, with the atoms held. Those are the states that were stable in r²SCAN or might become so, and the hybrid hasn't tested any other charge. The valence-band top is the perfect cell's highest level, moved by r²SCAN's step from its k-point to the true top, and the gap of 3.7 eV is HSE06's by our DFT code.", "As the Fermi level rises through the gap, the defect's charge goes from 0 to −1. (0/−1) isn't settled: at a charge of 0, the study in r²SCAN, with self-interaction taken out, traps its hole, and the hybrid binds it less than that study does, and by under 0.6 eV if at all, on a structure from that study. It isn't known whether the defect can turn positive.", "Counting from the valence-band top, the study from r²SCAN's energies, in the same gap, has (0/−1) at 0.49 eV. That study's energy at a charge of 0 isn't plain r²SCAN's, whose self-interaction tends to spread a carrier. The trapped hole's energy is taken from its orbital, as calculated in the same structure without that carrier.", "At a charge of −1, it has 4 N at 2.03 Å, where Al had 4 N at 1.90 Å.", "With self-interaction taken out, the study in r²SCAN traps a hole 0.49 eV from the valence-band top, at a charge of 0. Methods can differ by half an eV or more on such a carrier, even on one structure.", "These further numbers aren't settled. A state at a charge of 0 isn't counted, since a carrier is bound less than in r²SCAN with its self-interaction taken out. If it is counted, then by HSE06's own states, at 0 and −1, (0/−1) lies 0.27 eV above the valence-band top. The energy of so spread a hole depends on the cell. At its one k-point, the perfect crystal's highest filled level lies 0.14 eV below the valence-band top, and the hole gains up to 0.18 eV by exchange with itself.", "No starting structure put a second hole into the first one's distortion, so a state with two may lie lower than any here, which would deepen its level or add one.", "HSE06 often makes so wide a gap too narrow, by a few tenths of an eV or, in the widest, by over 2 eV, so levels may lie further from one edge or both than is given, and one just inside the true gap may be missed.", "The remaining notes are on the crystal's structure and ground state.", "An estimate puts this formula's other structure higher. It rests on a stored DFT result in our DFT code's r²SCAN."]}, "run_times": {"this_property": ["Our DFT code, r²SCAN single point (8 atoms, 90 k-points): 5 s on 4 vCPUs (AMD EPYC 9R45).", "Our DFT code, HSE06 single point with band energies (8 atoms, 108 k-points, bands at 1 k-point): 26 s on 16 vCPUs (Intel Xeon).", "Our DFT code, r²SCAN single point with band energies (8 atoms, 216 k-points, bands at 4 k-points): 6 s on 4 vCPUs (AMD EPYC 9R45).", "Our DFT code, r²SCAN DFPT Γ-point phonons, permittivity and Born charges with their ground state (8 atoms, 168 k-points, further k-points of its own for the field's response): 50 s on 4 vCPUs (Intel Xeon Platinum 8488C).", "pydefect, finite-size charge corrections, 12 runs: 2 to 3 s each on 4 vCPUs, summing to 25 s.", "Its runs, timed or not, include those on the perfect crystal, and the semilocal search for the defect's structures."]}}